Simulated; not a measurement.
{"formula": "Ce5Zr2O12", "space_group": "C2/m", "property": "plasma frequency and Fermi velocity", "method": {"name": "r²SCAN+U (U = 1 eV on Ce)", "program": "The DFT code and BoltzTraP2 26.3.1", "known_error": "In our tests on 28 metals, its plasma frequencies missed the measured ones by 13% in the median and were mostly too high, most of all in the magnets Fe and FeSn, at 1.7 and 2.6 times the measured."}, "notes": ["BoltzTraP2 interpolated the bands from 1015 irreducible k-points. The sums over the Fermi surface are at 300 K, without spin–orbit coupling, averaged over magnetic domains. The plasma frequency is Drude's, unscreened. All electrons are taken to have one mean free path λ, which isn't calculated. Correlations that make electrons heavier are left out.", "These figures depend on the U, and this method can leave a real Mott insulator metallic.", "These are the figures of the magnetic order that is given, and can change much with that order.", "Where Ce's 4f states lie at the Fermi level, their correlation can make the real velocity and plasma frequency far lower.", "The remaining notes are on the crystal's structure and ground state.", "r²SCAN+U can choose the wrong magnetic order, or give one to a crystal that really has none."], "caution": "Some of these results are doubtful; see the notes after them.", "values": {"plasma_frequency_eV": 0.23, "rms_fermi_velocity_1e5_m_per_s": 0.17, "resistivity_times_mean_free_path_1e-16_ohm_m2": 176, "lowest_plasma_frequency_eV": 0.16, "highest_plasma_frequency_eV": 0.3, "resistivity_times_mean_free_path_along_best_axis_1e-16_ohm_m2": 112, "resistivity_times_mean_free_path_along_worst_axis_1e-16_ohm_m2": 329, "spin_polarisation_of_current_percent": 100}, "structure": {"cell": {"a": 12.896, "b": 6.223, "c": 7.566, "beta": 106.95}, "sites": [["Ce", "2a", 0, 0, 0], ["Ce", "4i", 0.3036, 0, 0.1402], ["Ce", "4i", 0.3039, 0, 0.6641], ["Zr", "4h", 0, 0.2437, 0.5], ["O", "4i", 0.002, 0, 0.316], ["O", "4i", 0.4981, 0, 0.6865], ["O", "8j", 0.1557, 0.2487, 0.0726], ["O", "8j", 0.1675, 0.2718, 0.5882]], "relaxed_in": "r²SCAN+U (U = 1 eV on Ce)", "starting_structure": "a calculated one from the Alexandria database"}, "ground_state": {"method": "r²SCAN+U", "program": "dft", "energy_above_hull_meV_per_atom": 37, "magnetic_order": "ferromagnetic", "kind_of_order_is_decided_in_this_method": false}, "notes_on_the_results": {"notes": ["The plasma frequency is 0.30 eV along c, 0.22 along b and 0.16 normal to the bc plane, with a root mean square of 0.23.", "The resistivity times λ is 112 × 10⁻¹⁶ Ω m² along c, 197 along b and 329 normal to the bc plane, with a harmonic mean of 176.", "The mean plasma frequency is 0.23 eV for the majority spin and 0.00 eV for the minority spin, which add in squares. In these sums the two spins have 1.16 and 0.00 states per eV and atom. With one relaxation time, the current's spin polarisation is 100%, in favour of the majority spin.", "A plasma frequency under 0.2 eV may be mostly the k-mesh's noise.", "The remaining notes are on the crystal's structure and ground state.", "The magnetic order is undecided, since the lowest states are too close to rank with confidence.", "The crystal comes out as a metal with its U, which suits insulators: a U favours moments, and an order of charges or orbitals that would open a gap can be missed."]}, "run_times": {"this_property": ["r²SCAN+U single point with band energies, 6 runs (19 atoms, 336 k-points, spin-polarised): from 6.6 min (bands at 320 k-points) to 24 min (bands at 141 k-points) on 16 vCPUs, summing to 94 min.", "BoltzTraP2, band interpolation and Boltzmann transport, 3 runs (19 atoms, 5 bands): from 2 s (141 irreducible k-points) to 6 s (1,015 irreducible k-points) on 4 vCPUs, summing to 10 s.", "Together these used 25 vCPU-hours."]}}